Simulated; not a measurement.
{"guest": "Br", "face": "Ru(10-11)", "about": "Br in place of Ru, from the face inwards. That bears on whether it gathers at the face of a growing film of Ru, or is buried in it. The face was cut from the crystal with a = 2.71, c = 4.28 Å.", "method": "Plane-wave PAW DFT in VASP 6.6.1, with its usual datasets at 450 eV. rev-vdW-DF2 made the structures, from the proposals of the learned potential PET-MAD. RPBE, BEEF-vdW and r²SCAN+rVV10 are single points on those, with all lengths scaled to each one's own lattice. The face is an ideal one, in a small cell with no other defect, and energies are electronic unless they say otherwise. The slab is Ru60, 10.5 Å thick with its lowest 20 atoms held, in a cell of 0.66 nm² by 24.1 Å. Its k-mesh is 3×3 for structures and 4×4 shifted for energies, which are extrapolated from a Gaussian smearing of 0.2 eV, and have a dipole correction. The slab's runs have no spin, and each state was tested for a magnet from one start in rev-vdW-DF2. Against rev-vdW-DF2's, lengths are +0.9% in RPBE, +0.8% in BEEF-vdW, -0.3% in r²SCAN+rVV10. The guest is counted from HBr less ½ H2, in the gas, and the atom that it replaces from solid Ru.", "search": "One Ru atom was replaced in each of 4 of its planes. At each site, PET-MAD relaxed 32 starts up to 1.5 Å off the site, and DFT the lowest one or two that stayed within 2.4 Å of it and left the other atoms on theirs. Any structure in which whole planes of the film had slid was set aside, even if lower, since these values are for the unfaulted film. The guest may be lower between the atoms, on top of the face, or where a neighbour has filled the site, none of which is sought here, and nor is any barrier.", "known_errors": ["Our check against measurements, mostly quoted ones, had only lone atoms in pure metals, with no halogen and only two on a lattice site. It added the interstitials' zero-point energies. For the deepest H's energy against the enthalpy of solution in the bulk, in 14 cases (H), rev-vdW-DF2 was off by a mean 0.11 eV (24% of their mean size), and by 21% in the changes between them, which met our mark. The first figure is 42% in RPBE, 52% in BEEF-vdW and 23% in r²SCAN+rVV10. For the face's state against the deepest, beside the enthalpy of segregation, in 15 cases (C, S, Si and H), rev-vdW-DF2 was off by a mean 0.29 eV (23% of their mean size), and by 56% in the changes between them, which missed our mark. The first figure is 25% in RPBE, 25% in BEEF-vdW and 30% in r²SCAN+rVV10. Those on a lattice site were off by 0.70 eV (50%) and 0.75 eV (79%), against measurements that we had marked beforehand as weak.", "In random samples, the differences between a case's states and tops moved by a mean 0.01 eV (1% of their mean size) and at most 0.10 eV, in 174 cases, with two more k-points each way in rev-vdW-DF2. Lone atoms' formation energies then moved by a mean 0.01 eV (1% of their mean size) and at most 0.14 eV, in 171 cases. The Bader charges' grid wasn't tested.", "Our DFT code, a second code with its own datasets, differed on the energies between states and tops by a mean 0.02 eV (1% of their mean size) and at most 0.14 eV, in 122 cases, and in r²SCAN+rVV10 by a mean 0.02 eV (1% of their mean size) and at most 0.15 eV, in 122 cases. It didn't repeat the formation energies.", "On lattice sites, a larger slab moved those differences in rev-vdW-DF2 by a mean 0.11 eV (13% of their mean size) and at most 0.53 eV, in 18 cases, and the formation energies by a mean 0.09 eV (5% of their mean size) and at most 0.59 eV, in 20 cases.", "Between the atoms, a larger slab moved those differences in rev-vdW-DF2 by a mean 0.08 eV (4% of their mean size) and at most 0.37 eV, in 9 cases, and the formation energies by a mean 0.05 eV (4% of their mean size) and at most 0.20 eV, in 9 cases.", "With three times the starts, on the same potential, 1 of 119 states and 1 of 15 tops were new or over 0.05 eV lower."], "sites": [{"site_under_the_outermost_atoms_Å": 0.0, "the_guest_lies": "beside or over the vacancy, rather than in it", "formation_energy_eV": {"rev-vdW-DF2": -1.11, "RPBE": -0.65, "BEEF-vdW": -0.96, "r²SCAN+rVV10": -1.24, "range": "0.59 eV, 60% of their mean size", "signs": "agree"}, "energy_over_that_at_4.4_Å_eV": {"rev-vdW-DF2": -5.24, "RPBE": -5.39, "BEEF-vdW": -5.29, "r²SCAN+rVV10": -5.78, "range": "0.54 eV, 10% of their mean size", "signs": "agree"}, "in_rev-vdW-DF2": {"move_off_the_site_Å": 1.97, "height_over_the_clean_face's_outermost_atoms_Å": 1.58, "nearest_neighbours_Å": {"Ru": [2.54, 2.54]}, "bader_charge_e": -0.34, "largest_move_of_a_film_atom_Å": 0.06, "it_and_its_neighbours_Å": "Br 0.00 0.00 1.58; Ru 0.50 -1.62 -0.30; Ru -1.69 -0.04 -0.30"}}, {"site_under_the_outermost_atoms_Å": 0.3, "the_guest_lies": "beside or over the vacancy, rather than in it", "formation_energy_eV": {"rev-vdW-DF2": -0.78, "RPBE": -0.36, "BEEF-vdW": -0.67, "r²SCAN+rVV10": -0.91, "range": "0.55 eV, 81% of their mean size", "signs": "agree"}, "energy_over_that_at_4.4_Å_eV": {"rev-vdW-DF2": -4.91, "RPBE": -5.09, "BEEF-vdW": -4.99, "r²SCAN+rVV10": -5.45, "range": "0.54 eV, 11% of their mean size", "signs": "agree"}, "in_rev-vdW-DF2": {"move_off_the_site_Å": 2.07, "height_over_the_clean_face's_outermost_atoms_Å": 1.61, "nearest_neighbours_Å": {"Ru": [2.53, 2.53]}, "bader_charge_e": -0.35, "largest_move_of_a_film_atom_Å": 0.05, "it_and_its_neighbours_Å": "Br 0.00 0.00 1.61; Ru -0.22 1.94 0.00; Ru 1.91 0.40 0.00"}}, {"site_under_the_outermost_atoms_Å": 2.3, "the_guest_lies": "in the site", "formation_energy_eV": {"rev-vdW-DF2": 4.35, "RPBE": 4.94, "BEEF-vdW": 4.54, "r²SCAN+rVV10": 4.75, "range": "0.59 eV, 13% of their mean size", "signs": "agree"}, "energy_over_that_at_4.4_Å_eV": {"rev-vdW-DF2": 0.22, "RPBE": 0.2, "BEEF-vdW": 0.22, "r²SCAN+rVV10": 0.21, "range": "0.02 eV, 9% of their mean size", "signs": "agree"}, "in_rev-vdW-DF2": {"move_off_the_site_Å": 0.46, "height_over_the_clean_face's_outermost_atoms_Å": -1.85, "nearest_neighbours_Å": {"Ru": [2.43, 2.48, 2.48, 2.54, 2.79, 2.79, 2.82, 2.82, 2.91, 2.91]}, "bader_charge_e": -0.13, "largest_move_of_a_film_atom_Å": 0.22, "it_and_its_neighbours_Å": "Br 0.00 0.00 -1.85; Ru 0.82 1.14 0.14; Ru 0.63 -1.67 -0.13; Ru -1.79 0.07 -0.13; Ru -1.48 -2.06 -1.91; Ru 2.34 -1.44 -2.28; Ru -2.11 1.77 -2.28; Ru 2.55 1.21 -1.95; Ru 0.34 2.80 -1.95; Ru 0.33 -1.87 -4.05; Ru -1.88 -0.28 -4.05"}}, {"site_under_the_outermost_atoms_Å": 4.4, "the_guest_lies": "in the site", "formation_energy_eV": {"rev-vdW-DF2": 4.13, "RPBE": 4.74, "BEEF-vdW": 4.33, "r²SCAN+rVV10": 4.54, "range": "0.61 eV, 14% of their mean size", "signs": "agree"}, "in_rev-vdW-DF2": {"move_off_the_site_Å": 0.18, "height_over_the_clean_face's_outermost_atoms_Å": -4.4, "nearest_neighbours_Å": {"Ru": [2.57, 2.58, 2.67, 2.68, 2.75, 2.77, 2.77, 2.78, 2.79, 2.86, 2.93, 2.93]}, "bader_charge_e": -0.2, "largest_move_of_a_film_atom_Å": 0.14, "it_and_its_neighbours_Å": "Br 0.00 0.00 -4.40; Ru 2.37 0.91 -3.99; Ru 0.11 2.54 -3.99; Ru 1.69 -0.01 -6.47; Ru -0.55 1.60 -6.47; Ru 0.56 0.79 -1.83; Ru 0.12 -2.19 -6.09; Ru -2.12 -0.58 -6.09; Ru 2.15 -1.77 -4.34; Ru -2.36 1.48 -4.34; Ru -1.66 -2.30 -4.00; Ru 0.33 -1.89 -2.19; Ru -1.90 -0.28 -2.19"}}], "doubts": ["Some of these results are doubtful; see the notes after them."], "notes_on_the_results": {"doubts": ["The state at 2.3 Å isn't the lowest that was found. A structure with the guest over 2.4 Å from the site lies 3.45 eV lower, in rev-vdW-DF2 on the structures' mesh, and such structures weren't sought for themselves."]}, "run_times": ["rev-vdW-DF2 single points on a crystal at several volumes in VASP (2 atoms): 370 s on 16 vCPUs (AMD EPYC).", "RPBE single points on a crystal at several volumes in VASP (2 atoms): 45 s on 16 vCPUs (AMD EPYC).", "BEEF-vdW single points on a crystal at several volumes in VASP (2 atoms): 384 s on 16 vCPUs (AMD EPYC).", "r²SCAN+rVV10 single points on a crystal at several volumes in VASP (2 atoms): 132 s on 16 vCPUs (AMD EPYC).", "a search with the learned potential PET-MAD, 5 runs (60 atoms): 32 to 73 s each on 16 vCPUs (AMD EPYC, Intel Xeon).", "rev-vdW-DF2 relaxation of a slab in VASP, with the learned potential PET-MAD choosing the steps, 10 runs (60 atoms): 965 to 3,792 s each on 16 vCPUs (AMD EPYC, Intel Xeon).", "rev-vdW-DF2 single point on a slab in VASP, with Bader's charges by critic2, 6 runs (60 atoms): 997 to 1,391 s each on 16 vCPUs (AMD EPYC, Intel Xeon).", "RPBE, BEEF-vdW and r²SCAN+rVV10 single points on a slab in VASP, 5 runs (60 atoms): 3,427 to 5,871 s each on 16 vCPUs (AMD EPYC, Intel Xeon).", "rev-vdW-DF2 test for spin in VASP, 5 runs (60 atoms): 2,128 to 4,833 s each on 16 vCPUs (AMD EPYC, Intel Xeon).", "rev-vdW-DF2 relaxation of a molecule, and its single points in four functionals, in VASP, 2 runs (2 atoms): 132 to 145 s each on 16 vCPUs (AMD EPYC)."]}